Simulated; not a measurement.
{"formula": "ZrTaO4", "space_group": "P2_1/c", "property": "relaxed structure and formation energy", "method": {"name": "r²SCAN", "program": "dft", "known_error": "On oxides and halides in our tests, it missed measured formation enthalpies by 0.07 eV per atom and volumes by 1% on average. Its competing phases and elements may have used any of our builds. Put on one zero, their energies agreed within 0.13 meV per atom in nine of ten, but about one magnetic run in fifty ended in another state."}, "notes": ["A learned potential took the relaxation's first steps, and DFT finished it. No distortion of lower symmetry was looked for, except any that an order of spins or orbitals brings, so the crystal may be unstable against one.", "The values with spin–orbit coupling rest on a further run, with no atom moved and the spins started along c. All the others leave it out.", "The hull is built from a list of measured and predicted phases of these elements, in the same method. Most of those were relaxed by a learned potential and then loosely by DFT, which in a few left the potential's cell as it was.", "In our tests the cohesive energies of 22 transition metals missed by 0.4 eV per atom on average, and a compound carries its elements' errors in proportion.", "The states at the Fermi level are averaged over about 0.1 eV.", "A label such as O1 counts that element's sites, in the structure's order.", "The formation energy is relative to ω-Zr (lower in r²SCAN than its usual form), bcc Ta and O₂ molecules.", "Without a U, r²SCAN can turn an insulating oxide or halide with moments into a metal.", "r²SCAN can give a metal moments that are too large, or that the real one lacks, and can choose the wrong order."], "caution": "Some of these results are doubtful; see the notes after them.", "structure": {"cell": {"a": 5.774, "b": 4.85, "c": 5.79, "beta": 114.03}, "sites": [["Zr", "2a", 0, 0, 0], ["Ta", "2d", 0.5, 0, 0.5], ["O", "4e", 0.1616, 0.1907, 0.3621], ["O", "4e", 0.3631, 0.7092, 0.6654]], "relaxed_in": "r²SCAN", "before_relaxation": {"source": "a calculated one from the Alexandria database", "space_group": "P2_1/c", "cell": {"a": 5.841, "b": 4.909, "c": 5.841, "beta": 114.5}, "sites": [["Zr", "2a", 0, 0, 0], ["Ta", "2d", 0.5, 0, 0.5], ["O", "4e", 0.1639, 0.1917, 0.3648], ["O", "4e", 0.3658, 0.7118, 0.6675]]}}, "values": {"formation_energy_eV_per_atom": -3.199, "energy_above_hull_meV_per_atom": 117, "cohesive_energy_eV_per_atom": 7.37, "band_gap_eV": 0.0, "states_at_fermi_level_per_eV_per_atom": 0.49, "unenhanced_sommerfeld_coefficient_mJ_per_K2_per_mol_of_atoms": 1.15, "density_g_per_cm3": 7.54, "volume_Å3_per_atom": 12.34, "magnetic_order": "ferromagnetic", "kind_of_order_is_decided_in_this_method": false, "net_moment_μB_per_formula_unit": 0.54, "formation_energy_with_spin_orbit_eV_per_atom": -3.199, "band_gap_with_spin_orbit_eV": 0.0, "dimensions_of_bonding": 3, "is_polar": false, "nearest_neighbours_Å": {"Ta–O": 2.01, "Zr–O": 2.09}, "neighbours": {"Zr": "6 O (2 at 2.09, 2 at 2.13 and 2 at 2.17 Å) [ZrO₆ octahedron, angles 79 to 101°]", "Ta": "6 O (2 at 2.01 and 4 at 2.04 Å) [TaO₆ octahedron, angles 85 to 95°]", "O1": "1 Ta at 2.01 Å and 2 Zr at 2.09 and 2.13 Å", "O2": "2 Ta at 2.04 Å and 1 Zr at 2.17 Å"}, "shortest_distances_of_other_pairs_Å": {"Zr–Ta": 3.15, "Zr–Zr": 3.78, "Ta–Ta": 3.78}, "lowest_mixture_of_other_formulas": [{"formula": "ZrO2", "space_group": "P2_1/c", "share_of_atoms": 0.5, "formation_energy_eV_per_atom": -3.742, "structure_is_from": "the Materials Project"}, {"formula": "Ta2O5", "space_group": "C2/c", "share_of_atoms": 0.35, "formation_energy_eV_per_atom": -3.09, "structure_is_by_analogy": true}, {"formula": "Ta4O5", "space_group": "P4_2/nmc", "share_of_atoms": 0.15, "formation_energy_eV_per_atom": -2.428, "structure_is_by_analogy": true}], "energy_above_that_mixture_meV_per_atom": 117}, "notes_on_the_results": {"notes": ["Through its 6 O, Zr shares edges with 2 Ta, and corners with 4 Zr (Zr–O–Zr 127°) and 4 Ta. Through its 6 O, Ta shares edges with 2 Zr, and corners with 4 Zr and 4 Ta (Ta–O–Ta 136°).", "Another structure of this formula, one built by analogy with a form of TiTaO₄, in space group I4_1md, lies 3 meV per atom below the crystal, which counts as a tie, and has nearly the same volume.", "The magnetic order is undecided, since the lowest states are too close to rank with confidence.", "Its states at the Fermi level have no value with spin–orbit coupling, since the ground state and the further runs with it and without it don't all have the same net moment, which may or may not be the coupling's doing."]}, "run_times": {"relaxation_and_ground_state": ["The learned potential PET-MAD, first guess at the structure, which DFT may not use (12 atoms): 11 s on 4 vCPUs (Intel Xeon).", "r²SCAN single point, 15 runs: from 6 s (12 atoms, 120 k-points, spin-polarised, light settings) to 1.7 min (12 atoms, 576 k-points, spin-polarised) on 4 vCPUs, summing to 7.3 min.", "r²SCAN relaxation (12 atoms, 240 k-points, spin-polarised, 7 steps): 18 s on 16 vCPUs (AMD EPYC).", "r²SCAN relaxation (12 atoms, 576 k-points, 6 steps): 42 s on 4 vCPUs (Intel Xeon 6975P-C).", "r²SCAN single point with band energies (12 atoms, 576 k-points, bands at 462 k-points, spin-polarised): 4 s on one H100 GPU.", "r²SCAN single point with density of states, 2 runs (12 atoms, 126 k-points, 1,008-point k-mesh for the density of states, spin-polarised): 37 to 94 s each on 4 vCPUs.", "r²SCAN+SOC single point with density of states (12 atoms, 126 k-points, 1,008-point k-mesh for the density of states): 3.0 min on 16 vCPUs (Intel Xeon).", "Together these used 94 vCPU-minutes and 4 s of an H100."]}}